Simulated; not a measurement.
{"step": "MoO2Br2* → MoO2Br* + Br*", "covered_by": "Br*, 8 in the cell, or 6.5 a nm²", "face": "tetragonal MoSi₂(112)", "about": "Part of a network of reactions for the thermal atomic layer deposition of MoSi2 on itself. The slab was cut from the crystal at rev-vdW-DF2's lattice (a = 3.215, c = 7.867 Å), and is 8.3 Å thick, with its lowest 57% of atoms held and Si outermost. In rev-vdW-DF2 it had the lowest surface energy of 19 endings of 9 low-index faces that aren't polar, each in its smallest cell, at chemical potentials midway between those of the film's equilibria with its two neighbouring solids. In rev-vdW-DF2's tests of this slab with Cl, CO and an adatom, a finer k-mesh than the energies' moved an energy of adsorption by up to 0.02 eV (1.8%), a wider cell (where the site was the same) by 0.03 eV (2.3%), and more held layers by 0.09 eV (7.4%), where the percentages are of those energies' mean size. Its outer atoms shift off their symmetric places, in patterns that lie within 0.02 eV a cell of one another. The film is taken to be this form of the crystal, though it may grow in another, or be amorphous.", "method": "Plane-wave PAW DFT in our DFT code. rev-vdW-DF2 made the structures and vibrations, from starts that learned potentials proposed, and r²SCAN+rVV10, optB88-vdW and RPBE are single points on those structures. optB88-vdW is close kin to rev-vdW-DF2, so their agreement shows little. RPBE has no dispersion, so it binds large fragments too weakly, to the slab and to each other. A star marks what is adsorbed. Energies are electronic, with no zero-point energy unless they say so. PET-MAD ran with D3 dispersion. The slab is Mo24Si60, with its lowest 48 atoms held, in a cell of 1.24 nm² by 25 Å, with a dipole correction. Its k-mesh is 2×2 shifted for structures and 3×3 for energies, which are extrapolated from a Gaussian smearing of 0.2 eV. Each energy had a search for lower electronic states. rev-vdW-DF2's also tested for a magnet, and the other methods have spin only where it found one. In a bond or a structure the slab's atoms are marked (s) and the layer's (l), and z is from the slab's highest atom under the layer alone. Atoms count as bonded within 1.22 times the sum of their covalent radii plus 0.1 Å, and hollows of different stacking aren't told apart. Wavenumbers are with the slab held still, so by the reduced mass the stretch of a bond to one of its atoms is too low, by up to about half where that atom is much the lighter. The layer is held still too, so the stretch of a heavy atom's bond to one of its light atoms can be several times too low. The layer's copies are spectators, and whatever the equation names is added to them. Every structure has that same count, which stay whole on the slab but are arranged anew, and its energy is taken against the layer alone, as its own search arranged it, which needn't be the lowest way. What is added can squeeze the spectators into the rest of a small cell, which can cost more than on a wide face at this coverage. Only a metal atom that is added, bare or in a complex, may bond to spectators, and not if one of its ligands is their like. Any other bond to one counts as another species, and so as another step. Whether such a layer would form, or last at a process's temperature, isn't tested here. Each reactant and product is at its lowest found, in a cell of its own with the whole layer. But MoO2Br2* was sought by landing the free molecule, so a lower form may lie behind a barrier. A path may pass through such a form, and the values still count from the given one.", "the_layer_alone_in_rev-vdW-DF2": {"copies_by_their_bonds": {"Br to 1 Si": 6, "Br to 1 Mo and 1 Si": 2}, "it_rebuilds_the_face": "It moves atoms of the slab by up to about 0.9 Å."}, "search": "The learned potential PET-MAD began 18 scans and 40 guesses with the bonds half made, tried tops in 32 further arrangements of the spectators, and refined the lowest. DFT tried 4 of its lowest paths, and a lower one may exist. Moves between sites, of the spectators too, are taken to be faster than the step.", "known_errors": ["Against 15 barriers of small molecules on Ru, Rh, Ir and NiAl, derived from measurements (three are those of functionals that match molecular beams, one of them RPBE), the mean absolute error was 0.41 eV (46% of the mean size) in rev-vdW-DF2, 0.50 (55%) in r²SCAN+rVV10, 0.35 (39%) in optB88-vdW and 0.16 (18%) in RPBE. On average rev-vdW-DF2 put the 7 from the gas 0.56 eV (77%) too low, the 5 splittings on the surface 0.29 eV (31%) too low and the 3 recombinations 0.28 eV (22%) too high. In rev-vdW-DF2, 29 differences between them of over 0.2 eV (0.87 on average) were 58% off, and 86% had the right sign. So rev-vdW-DF2 missed our pass mark (0.2 eV and 25%, with differences under 50% off and 85% right in sign). RPBE met it. Trends between faces are barely tested. No measured case had a halogen, a precursor or a large ligand, or was on Mo or a silicide.", "In all 26 whole reactions that were checked against tabulated enthalpies (of metal halides, carbonyls and RuO₄), all four methods put the way from the gaseous precursor to the film too far uphill, by a mean 1.6 to 1.9 eV a molecule (47% to 57% of the mean size). Their spread doesn't show this error, and how it's shared among the steps is unknown.", "That check is of clean faces. Among spectators only two values were checked, water's binding among O on Ru and CO's barrier to burning among O on Rh (with 0.44 of a layer, against the measured 0.5), and the mean absolute error was 0.18 eV (20% of the mean size) in rev-vdW-DF2, 0.33 (37%) in r²SCAN+rVV10, 0.18 (21%) in optB88-vdW and 0.27 (30%) in RPBE. These are too few for a pass.", "A lower arrangement may exist. A fragment that is no step's reactant has seldom had such a start.", "Of 161 random states and tops on covered faces, a search twice as long from another seed found one lower by over 0.1 eV for 29 (18%), by 1.12 eV at most, and only a higher one for 25. It found one for 1 of the 2 that had none.", "In 14 random cases with no spin in the narrower cells, VASP's r²SCAN+rVV10 gave the saddles' heights over their two ends within 0.008 eV of this program's on average (1.0% of their mean size), and 0.04 eV at worst."], "outcome": "On the lowest proposed path DFT found no saddle, and its products relaxed straight back to the reactants. The path may rise further, so the barrier is a lower bound for it. The top is no stationary point: DFT relaxed it with its reacting coordinates held where PET-MAD's path was highest, and with springs on any other bond within the adsorbate that was about to part.", "top_above_the_reactants_eV": {"covered": {"r²SCAN+rVV10": 0.85, "optB88-vdW": 0.83, "RPBE": 0.67}, "clean": {"rev-vdW-DF2": 0.11, "r²SCAN+rVV10": -0.08, "optB88-vdW": 0.15, "RPBE": 0.11}}, "top_above_the_free_molecule_eV": {"covered": {"r²SCAN+rVV10": -1.5, "optB88-vdW": -1.23, "RPBE": 1.51, "signs": "differ, but only by RPBE's"}, "clean": {"rev-vdW-DF2": -2.93, "r²SCAN+rVV10": -3.42, "optB88-vdW": -2.95, "RPBE": -1.32}}, "entrance": {"about": "A rough estimate of what it costs to get through the layer. PET-MAD pressed the molecule through the layer onto the slab and lifted it off in several ways, and DFT relaxed only the highest point of the lowest one or two, with the height of its centre held and springs that keep its bonds from stretching far, which can raise it. A point whose layer then moved by over 0.8 Å is passed over, so the easiest way in may be lower. It lay 3.5 Å from the slab. That is no saddle, it includes any rearranging of the layer, and the factor has no entropy. The layer moved by up to 0.3 Å in that relaxation, so a point further in may lie higher.", "above_the_free_molecule_eV": {"rev-vdW-DF2": 0.29, "r²SCAN+rVV10": 0.23, "optB88-vdW": 0.15, "RPBE": 1.14, "range": "0.99 eV, 219% of their mean size (0.14 eV without RPBE)", "signs": "agree"}, "°C": [200, 300, 400], "log10_Boltzmann_factor": {"rev-vdW-DF2": [-3.0, -2.5, -2.1], "r²SCAN+rVV10": [-2.4, -2.0, -1.7], "optB88-vdW": [-1.6, -1.3, -1.1], "RPBE": [-12.2, -10.0, -8.5], "range": [10.6, 8.7, 7.4], "range_without_RPBE": [1.4, 1.2, 1.0]}}, "rates": {"about": "By transition-state theory, at kT/h over the highest in free energy of the top and the two sides, with no tunnelling, diffusion or count of equivalent paths. Where two fragments meet, a constant is per site, and is to be multiplied by both coverages. The adsorbate's atoms vibrate harmonically on a rigid slab, with imaginary modes and those under 50 cm⁻¹ raised to that, which understates the entropy of what is loosely bound. They leave out the layer's own vibrations and the entropy of its arrangements. The products apart have no energy here, so no rise to them is counted.", "°C": [200, 300, 400], "forward": {"rev-vdW-DF2_zero_point_change_to_the_top_eV": -0.01, "rev-vdW-DF2_prefactor_over_the_top_at_300_°C_per_s": "2.8e+12", "log10_rate_constant_per_s": {"rev-vdW-DF2": [3.8, 5.3, 6.4], "r²SCAN+rVV10": [3.5, 5.1, 6.2], "optB88-vdW": [3.7, 5.2, 6.3], "RPBE": [5.3, 6.6, 7.5], "range": [1.8, 1.5, 1.3], "range_without_RPBE": [0.3, 0.2, 0.2]}}, "from_the_gas": {"about": "Of an ideal gas that is trapped at every collision, and then either leaves or takes this step, on 15 sites a nm². It assumes a free way to where the path begins, which may be a ready hole in the layer, so the real chance may be orders of magnitude lower, as by the entrance's factor.", "collisions_per_site_and_s_at_10_Pa": [4800.0, 4300.0, 4000.0], "log10_chance_per_collision_if_the_way_in_is_free": {"rev-vdW-DF2": [0.0, 0.0, 0.0], "r²SCAN+rVV10": [0.0, 0.0, 0.0], "optB88-vdW": [0.0, 0.0, 0.0], "RPBE": [-23.6, -20.6, -18.5], "range": [23.6, 20.6, 18.5], "range_without_RPBE": [0.0, 0.0, 0.0]}}}, "in_rev-vdW-DF2": {"apart": {"MoO2Br2*": "Mo to 2 Mo and 4 Si; Br to 1 Si; O to 1 Mo and 1 Si (×2)", "Br*": "Br to 1 Mo and 1 Si"}, "along_the_path": {"before": {"eV_against_the_top_on_the_structures_mesh": -0.87, "parting_Mo1–Br3_Å": 2.77, "bonded": "Mo to 2 Mo and 4 Si; Br to 1 Si; O to 1 Mo and 1 Si (×2)"}, "top": {"eV_against_the_top_on_the_structures_mesh": 0.0, "parting_Mo1–Br3_Å": 4.46, "bonded": "Mo to 2 Mo and 4 Si; Br to 1 Si; O to 1 Mo and 1 Si (×2)"}}, "at_the_top": {"bonds_to_the_slab_Å": {"Mo1–Si(s)": [2.38, 2.55, 2.75, 3.18], "Mo1–Mo(s)": [2.86, 3.14], "Br3–Si(s)": [2.36], "O4–Si(s)": [1.69], "O4–Mo(s)": [2.3], "O5–Si(s)": [1.7], "O5–Mo(s)": [2.15]}, "own_bonds_Å": {"Mo1–Br2": 2.44, "Mo1–O4": 2.02, "Mo1–O5": 2.01}, "bader_charge_e": -2.64, "bader_charges_e": {"Mo1": 1.01, "Br2": -0.39, "Br3": -0.55, "O4": -1.36, "O5": -1.35}, "work_function_eV": {"the_layer_alone": 5.46, "with_it": 5.28}, "wavenumbers_cm-1": "43 65 66 104 124 157 160 208 277 333 363 402 447 626 645", "to_the_nearest_spectators_Å": ["O5–Br(l) 3.05", "Br3–Br(l) 3.13", "Br3–Br(l) 3.28"], "structure_Å": "Mo1 0.00 0.00 0.47; Br2 0.49 0.24 2.84; Br3 -3.64 -0.06 3.05; O4 -1.68 1.12 0.56; O5 1.04 -1.72 0.35; Si(s) -0.41 -0.10 -2.05; Mo(s) 2.00 -0.87 -1.38; Mo(s) -1.15 2.28 -1.36; Si(s) -1.87 -1.66 -0.66; Si(s) 1.35 1.59 -0.68; Si(s) 0.19 -3.18 0.44; Si(s) -3.21 0.44 0.78; Br(l) 0.22 -3.56 2.63; Br(l) -5.33 -1.88 1.14; Br(l) -4.20 2.60 1.22"}}, "notes": ["Where a top lies below the reactants or the products, the barrier is only the rise to the higher of those.", "In RPBE the reactant lies above the free molecule at this structure, so barriers and rates from that state mean little there."], "doubts": ["Some of these results are doubtful; see the notes after them."], "notes_on_the_results": {"doubts": ["MoO2Br2*, with the layer, moves an atom of the slab by about 1.22 Å, so it doesn't simply lie on the face as that was cut.", "On PET-MAD 15 of 112 starts of MoO2Br2* broke up, so it may split where it reaches the slab, as most of those starts put it in a ready hole in the layer. Its state is only the lowest that stayed whole.", "In rev-vdW-DF2 3 of 5 starts of MoO2Br2* on the clean face didn't stay as they were. The lowest of those became MoO2* + 2 Br*, 1.08 eV below the given state, which may be short-lived.", "Br*, with the layer, moves an atom of the slab by about 1.49 Å, so it doesn't simply lie on the face as that was cut.", "The top, with the layer, moves an atom of the slab by about 1.3 Å, so it doesn't simply lie on the face as that was cut."]}, "run_times": ["a search for a fragment's layers with the learned potential PET-MAD (102 atoms): 2,178 s on 16 vCPUs (AMD EPYC).", "anneals by molecular dynamics, and relaxations with a learned potential, and not DFT (92 atoms): 84 s on one shared H100.", "relaxations with a learned potential, and not DFT (92 atoms): 2 s on one shared H100.", "rev-vdW-DF2 relaxation of a slab in our DFT code, 5 runs (92 atoms): 58 to 119 s each on 16 vCPUs (AMD EPYC).", "rev-vdW-DF2 single point on a slab in our DFT code, with a search for lower electronic states, 3 runs (92 to 97 atoms): 25 to 515 s each on 16 vCPUs (AMD EPYC, Intel Xeon).", "a search for a fragment's poses with the learned potential PET-MAD (89 atoms): 1,101 s on 16 vCPUs (AMD EPYC).", "a search for a step's saddles with the learned potential PET-MAD, 2 runs (89 to 97 atoms): 1,004 to 1,097 s each on 16 vCPUs (AMD EPYC).", "a search for a fragment's poses among spectators with the learned potential PET-MAD (97 atoms): 2,982 s on 16 vCPUs (Intel Xeon).", "rev-vdW-DF2 search for a saddle and its ends in our DFT code, with the learned potential PET-MAD choosing the steps (97 atoms): 1,802 s on 16 vCPUs (AMD EPYC).", "r²SCAN+rVV10 single point on a slab in our DFT code, with a search for lower electronic states, 2 runs (92 to 97 atoms): 128 to 351 s each on 16 vCPUs (AMD EPYC, Intel Xeon).", "optB88-vdW single point on a slab in our DFT code, with a search for lower electronic states, 2 runs (92 to 97 atoms): 40 to 49 s each on 16 vCPUs (AMD EPYC).", "RPBE single point on a slab in our DFT code, with a search for lower electronic states, 2 runs (92 to 97 atoms): 34 to 37 s each on 16 vCPUs (AMD EPYC).", "rev-vdW-DF2 force constants of an adsorbate by finite differences in our DFT code (97 atoms): 426 s on 16 vCPUs (AMD EPYC)."]}